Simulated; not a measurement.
{"formula": "ScCoGa", "space_group": "C2/m", "property": "Bader charges", "method": {"name": "r²SCAN, with Bader's analysis of the density", "program": "our DFT code", "known_error": "In our tests on over 100 crystals, our DFT code's and VASP's mean charges of an element differed by 0.01 e in the median, and by about 0.3 e at most, in perchlorates, where our DFT code's match a calculation with all the electrons."}, "notes": ["A Bader charge is not an oxidation state: in a salt it's usually smaller, and in an alloy it also counts how the atoms share the space.", "Our own script averages the atoms' charges, and gives any maximum of the density on a bond between two like atoms of a non-metal or metalloid to those atoms.", "Electrons between the atoms, as in an electride, count as an atom's unless the density has a maximum there.", "The remaining notes are on the crystal's structure and ground state.", "r²SCAN puts the magnetic metals Cr, Fe and Co too low in energy beside many of their compounds, so one that has been made can seem unstable, most of all where that element is among its competing phases.", "r²SCAN can give a metal moments that are too large, or that the real one lacks, and can choose the wrong order."], "caution": "The crystal's structure or ground state is in some doubt; see the notes after the results.", "values": {"mean_charges_e": {"Sc": 1.55, "Co": -0.94, "Ga": -0.62}, "mean_basin_volumes_Å3": {"Sc": 11.2, "Co": 17.5, "Ga": 18.8}}, "structure": {"cell": {"a": 9.318, "b": 4.109, "c": 6.514, "beta": 130.32}, "sites": [["Sc", "4i", 0.0597, 0, 0.3121], ["Co", "4i", 0.355, 0, 0.3054], ["Ga", "4i", 0.324, 0, 0.8929]], "relaxed_in": "r²SCAN", "starting_structure": "a guess, made by putting other elements into another crystal's structure, and relaxing or resizing it with learned potentials"}, "ground_state": {"method": "r²SCAN", "program": "our DFT code", "energy_above_hull_meV_per_atom": 58, "magnetic_order": "antiferromagnetic"}, "notes_on_the_results": {"notes": ["The remaining notes are on the crystal's structure and ground state.", "Another structure of this formula, one built by analogy with a form of YCoGa, in space group Pnma, lies 22 meV per atom below the crystal.", "Against the structure on which the magnetic orders were first compared, the lowest one's relaxation strains the crystal by up to 3.3% and shifts atoms by up to 0.09 Å."]}, "run_times": {"this_property": ["Our DFT code, r²SCAN single point with Bader charges (12 atoms, 540 k-points, spin-polarised): 2.3 min on 16 vCPUs (Intel Xeon)."]}}